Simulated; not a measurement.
{"formula": "RbNp(PO4)2", "space_group": "C2/m", "property": "Bader charges", "method": {"name": "r²SCAN+U (U = 1 eV on Np), with Bader's analysis of the density", "program": "our DFT code", "known_error": "In our tests on over 100 crystals, our DFT code's and VASP's mean charges of an element differed by 0.01 e in the median, and by about 0.3 e at most, in perchlorates, where our DFT code's match a calculation with all the electrons."}, "notes": ["Sites are numbered by element in the order of the structure's list, and are given only where an element's atoms differ by 0.05 e or more.", "A Bader charge is not an oxidation state: in a salt it's usually smaller, and in an alloy it also counts how the atoms share the space.", "Our own script averages the atoms' charges, and gives any maximum of the density on a bond between two like atoms of a non-metal or metalloid to those atoms.", "The values leave out spin–orbit coupling.", "The remaining notes are on the crystal's structure and ground state.", "The ground state's moments on neptunium are the spins alone, without the orbital moments that spin–orbit coupling brings. The real moments on neptunium, and their order, may be quite different, or they may vanish.", "With spin–orbit coupling a gap in r²SCAN+U is usually too narrow, so it needn't be nearer the real one than the gap without.", "r²SCAN+U can choose the wrong magnetic order, or give one to a crystal that really has none."], "caution": "The crystal's structure or ground state is in some doubt; see the notes after the results.", "structure": {"cell": {"a": 8.736, "b": 5.517, "c": 8.51, "beta": 94.64}, "sites": [["Rb", "2a", 0, 0, 0], ["Np", "2c", 0, 0, 0.5], ["P", "4i", 0.3658, 0, 0.7107], ["O", "4i", 0.2333, 0, 0.5717], ["O", "4i", 0.3087, 0, 0.8693], ["O", "8j", 0.0355, 0.2733, 0.3226]], "relaxed_in": "r²SCAN+U (U = 1 eV on Np)", "starting_structure": "a calculated one from the Alexandria database"}, "values": {"mean_charges_e": {"Rb": 0.92, "Np": 2.9, "P": 3.86, "O": -1.44}, "charges_of_unlike_sites_e": {"O1": -1.37, "O2": -1.53, "O3": -1.43}, "mean_basin_volumes_Å3": {"Rb": 28.1, "Np": 15.2, "P": 3.0, "O": 17.7}}, "ground_state": {"method": "r²SCAN+U", "program": "our DFT code", "energy_above_hull_meV_per_atom": 33, "magnetic_order": "ferromagnetic", "kind_of_order_is_decided_in_this_method": false}, "notes_on_the_results": {"notes": ["The basins leave out 7% of the cell, where the density is under 0.001 electrons per bohr³.", "The remaining notes are on the crystal's structure and ground state.", "The magnetic order is undecided, since the lowest states are too close to rank with confidence."]}, "run_times": {"this_property": ["Our DFT code, r²SCAN+U single point with Bader charges (12 atoms, 196 k-points, spin-polarised): 15 s on 16 vCPUs (AMD EPYC)."]}}